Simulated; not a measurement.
{"reaction": "Pt(MeCp)Me3 + NH3 → PtMe3(NH2) + MeCpH", "what": "Exchange of MeCp in trimethyl(methylcyclopentadienyl)platinum with NH3, in the gas", "ligands": {"MeCp": "methylcyclopentadienyl", "Me": "methyl", "NH2": "amido"}, "about": "Each species is calculated as one uncharged molecule in vacuum, in its lowest form found, whatever its form in a real solid, liquid or vapour. Molecules are chosen to fill series, and some have never been made.", "series": ["Exchange of MeCp in Pt(MeCp)Me3 with a co-reactant, in the gas"], "method": {"program": "The DFT code, in Gaussian basis sets, with all electrons and scalar relativity (X2C).", "structures": "Shapes, conformers and spins were searched with the learned potential OrbMol-v2. The lowest few of each spin were then relaxed in PBE0-D3(BJ), which also gave the harmonic vibrations. That used x2c-TZVPPall on C and H, and the energies' basis on other atoms.", "energies": "Single points on those structures, each with a search for lower electronic states, in x2c-TZVPPall (quadruple zeta from K on) with added diffuse functions, and with no counterpoise correction. Open shells are unrestricted, and so is a singlet where that lowers it. Each species has the spin that is lowest in ωB97M-V, which is the main method. ωB97M(2) is a double hybrid. Its second-order term can fail badly for a partly filled d shell, above all in the first row.", "CCSD(T)": "On restricted Hartree–Fock orbitals, in x2c-TZVPPall, plus MP2's change on going to x2c-QZVPPall with added diffuse functions. Hf to Hg instead have cc-pwCVTZ-PP and cc-pwCVQZ-PP, with core potentials. The valence is correlated, with any shells just under it, and the rest is frozen. It isn't extrapolated to a complete basis.", "thermal_terms": "An ideal gas at 1 bar, of rigid rotors with PBE0-D3(BJ)'s unscaled harmonic vibrations. The entropy of modes under about 100 cm⁻¹ is damped by Grimme's formula. Only one conformer counts, so entropies and free energies of floppy molecules are rough. All the methods share these terms, and the spin–orbit shift.", "charges_and_bond_orders": "Intrinsic charges and spin populations come from the DFT code's own form of intrinsic atomic orbitals, and bond orders are Wiberg–Mayer indices in similar orbitals.", "spin_orbit_coupling": "Its shift is that of self-consistent two-component PBE0, in a triple-zeta basis with spin–orbit core potentials on heavy atoms. A light degenerate radical has its first-order lowering instead, and a free F, Cl or Br atom has its hydride's shift plus that lowering (an atom's from the DFT code's built-in PBE atom)."}, "check_against_measurements": "This reaction counts as unchecked, as the check had too few cases like it. On 30 measured exchange enthalpies (nearly all the mean, per ligand, of replacing all of a centre's halides, methyls or hydrides with HF or water), ωB97M-V is off by a mean of 5 kJ/mol (11%), and passes the marks that were set beforehand.", "check_of_the_search": "Of 139 random reactions that were searched again, with 2.5 times the effort and other random starts, 0 of 263 species and 2 of 32 saddles came out over 4 kJ/mol lower. The largest fall in a barrier was 41 kJ/mol (13%). The reaction enthalpies moved by a mean of 0.1 kJ/mol (0.04%). That leaves out 1 whose repeat hadn't ended.", "products_less_reactants": {"enthalpy_at_298_K_kJ_per_mol": {"ωB97M-V": 171.1, "PBE0-D3(BJ)": 162.2, "r²SCAN-D4": 150.9, "ωB97M(2)": 187.6, "CCSD(T)": 168.7}, "agreement": "The 5 values agree on its sign. They span 37 kJ/mol, or 21% of ωB97M-V's.", "its_parts_kJ_per_mol": {"ωB97M-V electronic energy": 177.5, "spin–orbit shift": -2.1, "PBE0-D3(BJ) zero-point energy": -1.7, "heating to 298 K": -2.6}, "PBE0-D3(BJ)_entropy_at_298_K_J_per_mol_K": 38, "ωB97M-V_Gibbs_energy_at_1_bar_kJ_per_mol": {"298 K": 160, "500 K": 151, "700 K": 143}, "D3(BJ)_dispersion's_part_of_PBE0's_value_kJ_per_mol": 15.7}, "barrier": {"path": "One step, in the reactant's spin, in which one molecule of the co-reactant binds to the centre, and passes a hydrogen to the leaving ligand's donor atom. No other mechanism was searched, and one may be faster. Any complex of the two reactants isn't calculated here. Where a Lewis acid meets a base such as NH3 or H2O, the barrier from their complex can be higher by 100 kJ/mol or more.", "search": "It's the lowest found in 16 tries with the learned potential OrbMol-v2, refined in PBE0-D3(BJ). It was followed downhill to both sides in PBE0-D3(BJ) too. ", "check_against_measurements": "This kind of step is unchecked, as the check had no such case. A check on 9 measured activation energies (of β-hydride elimination from alkyls of B, Al and Ga, and of the decay of SiH4, Si2H6 and GeH4) missed its marks, as only 5 gave a saddle in PBE0. With ωB97M-V added for such saddles, 9 of the same cases give one, and ωB97M-V is off by a mean of 10 kJ/mol (6.3%), and most on Si2H6, whose saddle lies under its products. Its changes between like molecules are 83% off, and too few are clear for a verdict.", "notes": ["In enthalpy the saddle lies below the separate products, so parting those takes more than this barrier."], "from_the_separate_reactants_to_the_saddle_without_tunnelling": {"enthalpy_at_298_K_kJ_per_mol": {"ωB97M-V": 121.7, "PBE0-D3(BJ)": 107.5, "r²SCAN-D4": 93.1, "ωB97M(2)": 124.7, "CCSD(T)": 118.2}, "agreement": "The 5 values agree on its sign. They span 32 kJ/mol, or 26% of ωB97M-V's.", "its_parts_kJ_per_mol": {"ωB97M-V electronic energy": 127.5, "spin–orbit shift": -2.5, "PBE0-D3(BJ) zero-point energy": 2.0, "heating to 298 K": -5.3}, "PBE0-D3(BJ)_entropy_at_298_K_J_per_mol_K": -164, "ωB97M-V_Gibbs_energy_at_1_bar_kJ_per_mol": {"298 K": 171, "500 K": 204, "700 K": 237}, "D3(BJ)_dispersion's_part_of_PBE0's_value_kJ_per_mol": -15.8}, "saddle_in_PBE0-D3(BJ)": {"imaginary_wavenumber_cm⁻¹": 167, "breaking": [{"bond": "N–H", "length_Å": 1.756, "order": 0.17}, {"bond": "Pt–C", "length_Å": 3.186, "order": 0.0}], "forming": [{"bond": "C–H", "length_Å": 1.154, "order": 0.7}, {"bond": "Pt–N", "length_Å": 2.079, "order": 0.43}], "moving_hydrogen's_intrinsic_charge_e": 0.24, "centre's_intrinsic_charge_e": 1.05, "atoms_Å": "Pt 0.000 0.000 0.000; C -3.023 0.573 0.827; C -2.396 1.229 -0.344; C -2.295 2.699 -0.511; C -1.989 0.260 -1.231; C -2.361 -1.048 -0.691; C -3.000 -0.861 0.489; H -3.963 0.998 1.177; H -1.726 2.965 -1.401; H -1.817 3.161 0.357; H -3.290 3.146 -0.597; H -1.629 0.436 -2.233; H -2.165 -1.993 -1.176; H -3.370 -1.644 1.137; C 1.554 -1.034 0.791; H 1.723 -0.740 1.827; H 2.471 -0.886 0.222; H 1.279 -2.091 0.746; C 1.320 1.495 -0.271; H 1.777 1.764 0.680; H 0.744 2.336 -0.662; H 2.085 1.202 -0.987; C 0.605 -0.758 -1.844; H 0.547 0.006 -2.626; H 1.640 -1.104 -1.805; H -0.011 -1.603 -2.165; N -0.496 0.700 1.894; H -2.236 0.692 1.663; H 0.019 0.217 2.623; H -0.252 1.679 2.011"}}, "rates": {"method": "Transition-state theory for this one path, with no tunnelling or recrossing, for a free precursor molecule in 100 Pa of the co-reactant. It's capped where the step or its reverse would outrun the collisions of hard spheres 5 Å across. Where the two bind by over about 90 kJ/mol, most of the precursor can be held as their complex, and reacts more slowly than this. It's the forward rate alone, in the high-pressure limit, so a small molecule at a reactor's pressure can be far slower, and a surface far faster. The rates aren't checked against measurements, and an error of 10 kJ/mol changes one 8-fold at 300 °C. The methods share their entropies, whose error can be tenfold too, and isn't in the spread.", "200 °C": {"log10_of_the_rate_per_s": {"ωB97M-V": -12.1, "PBE0-D3(BJ)": -10.5, "r²SCAN-D4": -8.9, "ωB97M(2)": -12.4, "CCSD(T)": -11.7}, "spread_across_methods_in_powers_of_ten": 3.5, "in_ωB97M-V": {"set_by": "the saddle", "ΔH_kJ_per_mol": 122, "log10_of_the_prefactor_of_exp(−ΔH/RT)_per_s": 1.4}}, "300 °C": {"log10_of_the_rate_per_s": {"ωB97M-V": -9.6, "PBE0-D3(BJ)": -8.3, "r²SCAN-D4": -7.0, "ωB97M(2)": -9.9, "CCSD(T)": -9.3}, "spread_across_methods_in_powers_of_ten": 2.9, "in_ωB97M-V": {"set_by": "the saddle", "ΔH_kJ_per_mol": 122, "log10_of_the_prefactor_of_exp(−ΔH/RT)_per_s": 1.5}}, "400 °C": {"log10_of_the_rate_per_s": {"ωB97M-V": -7.9, "PBE0-D3(BJ)": -6.8, "r²SCAN-D4": -5.7, "ωB97M(2)": -8.2, "CCSD(T)": -7.6}, "spread_across_methods_in_powers_of_ten": 2.5, "in_ωB97M-V": {"set_by": "the saddle", "ΔH_kJ_per_mol": 123, "log10_of_the_prefactor_of_exp(−ΔH/RT)_per_s": 1.6}}}, "species": [{"species": "Pt(MeCp)Me3", "name": "trimethyl(methylcyclopentadienyl)platinum", "formula": "C9H16Pt", "spin": "singlet", "spins_tried": ["singlet", "triplet", "quintet"], "starts_relaxed": {"by the learned potential": 36, "by DFT, until clearly higher": 7}, "in_PBE0-D3(BJ)": {"bonds_to_the_centre": [{"ligand": "MeCp", "count": 1, "binds": "by 5 of its 5 possible donor atoms", "distances_Å": {"Pt–C": [2.305, 2.306, 2.306, 2.31, 2.331]}, "sum_of_those_bonds'_orders": 0.84, "ligand's_intrinsic_charge_e": -0.41}, {"ligand": "Me", "count": 3, "distances_Å": {"Pt–C": 2.051}, "bond_order": 0.72, "relaxed_force_constant_N_per_m": 253, "ligand's_intrinsic_charge_e": -0.2}], "angles_degrees": {"C–Pt–C": [85, 86], "C–Pt–MeCp": [128, 129]}, "centre's_charge_e": {"intrinsic": 1.02, "Bader": 0.53}, "dipole_moment_D": 1.99, "highest_filled_level_eV": -6.24, "orbital_gap_eV": 6.01, "zero_point_energy_kJ_per_mol": 584.1, "entropy_at_298_K_J_per_mol_K": 484, "strongest_harmonic_infrared_bands_[cm⁻¹,km/mol]": [[815, 83], [1473, 24], [3040, 141], [3129, 55], [3145, 80]], "atoms_Å": "Pt 0.000 0.000 0.000; C -1.848 0.809 1.115; C -1.958 1.242 -0.238; C -1.990 2.653 -0.708; C -2.054 0.085 -1.054; C -2.035 -1.066 -0.203; C -1.914 -0.617 1.128; H -1.780 1.452 1.977; H -1.656 2.732 -1.743; H -1.352 3.290 -0.095; H -3.008 3.049 -0.654; H -2.158 0.082 -2.127; H -2.102 -2.093 -0.524; H -1.858 -1.244 2.004; C 1.379 -0.517 1.428; H 1.136 0.001 2.357; H 2.390 -0.243 1.129; H 1.342 -1.595 1.596; C 1.289 1.523 -0.463; H 1.301 2.246 0.355; H 0.936 2.013 -1.373; H 2.304 1.166 -0.630; C 1.155 -1.132 -1.264; H 1.014 -0.791 -2.291; H 2.212 -1.060 -1.012; H 0.849 -2.177 -1.187"}}, {"species": "NH3", "name": "ammonia", "formula": "H3N", "smiles": "N", "spin": "singlet"}, {"species": "PtMe3(NH2)", "name": "amidotrimethylplatinum", "formula": "C3H11NPt", "spin": "singlet", "spins_tried": ["singlet", "triplet", "quintet"], "starts_relaxed": {"by the learned potential": 38, "by DFT, until clearly higher": 3}, "in_PBE0-D3(BJ)": {"bonds_to_the_centre": [{"ligand": "Me", "count": 2, "distances_Å": {"Pt–C": 2.039}, "bond_order": 0.68, "relaxed_force_constant_N_per_m": 238, "ligand's_intrinsic_charge_e": -0.23}, {"ligand": "Me", "count": 1, "distances_Å": {"Pt–C": 2.0}, "bond_order": 0.94, "relaxed_force_constant_N_per_m": 286, "ligand's_intrinsic_charge_e": -0.01}, {"ligand": "NH2", "count": 1, "distances_Å": {"Pt–N": 1.952}, "bond_order": 0.61, "relaxed_force_constant_N_per_m": 319, "ligand's_intrinsic_charge_e": -0.48}], "angles_degrees": {"C–Pt–C": [78, 91, 95], "C–Pt–N": [90, 140, 142]}, "centre's_charge_e": {"intrinsic": 0.96, "Bader": 0.64}, "dipole_moment_D": 0.24, "highest_filled_level_eV": -6.55, "orbital_gap_eV": 4.76, "zero_point_energy_kJ_per_mol": 356.3, "entropy_at_298_K_J_per_mol_K": 402, "strongest_harmonic_infrared_bands_[cm⁻¹,km/mol]": [[403, 106], [576, 61], [607, 34], [627, 52], [3132, 38]], "atoms_Å": "Pt 0.000 0.000 0.000; C -1.307 1.229 -0.970; H -2.219 1.293 -0.367; H -1.540 0.732 -1.915; H -0.963 2.244 -1.171; C 0.270 1.771 0.985; H -0.655 2.094 1.470; H 0.623 2.584 0.350; H 1.024 1.565 1.750; C 1.545 0.382 -1.212; H 2.430 0.503 -0.587; H 1.660 -0.463 -1.889; H 1.337 1.295 -1.766; N 0.524 -1.879 0.058; H 0.076 -2.576 0.635; H 1.286 -2.299 -0.454"}}, {"species": "MeCpH", "name": "1-methylcyclopentadiene", "formula": "C6H8", "smiles": "CC1=CC=CC1", "spin": "singlet"}], "run_times": ["search over shapes, conformers and spins, with the learned potential OrbMol-v2, 4 runs (4 to 26 atoms): 11 to 190 s each on 4 vCPUs (AMD EPYC).", "PBE0-D3(BJ) relaxations and vibrations, in the DFT code (26 atoms): 397 s on 16 vCPUs (AMD EPYC).", "single points in four functionals, with PBE0's charges and bond orders, in the DFT code, 2 runs (26 to 30 atoms): 122 to 238 s each on 16 vCPUs (AMD EPYC).", "PBE0-D3(BJ) relaxations and vibrations, in the DFT code, 2 runs (4 to 14 atoms): 7 to 38 s each on 4 vCPUs (AMD EPYC).", "single points in four functionals, with PBE0's charges and bond orders, in the DFT code, 2 runs (4 to 14 atoms): 15 to 54 s each on 4 vCPUs (AMD EPYC).", "PBE0-D3(BJ) relaxations and vibrations, in the DFT code (16 atoms): 163 s on 8 vCPUs (AMD EPYC).", "single points in four functionals, with PBE0's charges and bond orders, in the DFT code (16 atoms): 108 s on 8 vCPUs (AMD EPYC).", "PBE0 single points without and with spin–orbit coupling, in the DFT code, 2 runs (26 to 30 atoms): 18 to 25 s each on 8 vCPUs (AMD EPYC).", "CCSD(T) in a triple-zeta basis, and MP2 in a quadruple-zeta one, in the DFT code (26 atoms): 40 s on one H200.", "PBE0 single points without and with spin–orbit coupling, in the DFT code, 3 runs (4 to 16 atoms): 3 to 9 s each on 4 vCPUs (AMD EPYC).", "CCSD(T) in a triple-zeta basis, and MP2 in a quadruple-zeta one, in the DFT code (4 atoms): 3 s on 4 vCPUs (AMD EPYC).", "CCSD(T) in a triple-zeta basis, and MP2 in a quadruple-zeta one, in the DFT code, 2 runs (14 to 16 atoms): 27 to 135 s each on 16 vCPUs (AMD EPYC).", "search for the saddle point, with the learned potential OrbMol-v2 (30 atoms): 445 s on 4 vCPUs (Intel Xeon).", "PBE0-D3(BJ) saddle search and vibrations, in the DFT code (30 atoms): 718 s on 16 vCPUs (AMD EPYC).", "CCSD(T) in a triple-zeta basis, and MP2 in a quadruple-zeta one, in the DFT code (30 atoms): 70 s on one H100."]}